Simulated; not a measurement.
{"formula": "PuSBr", "space_group": "Pmmn", "property": "one free layer's structure and bands, and the energy to peel it off the crystal", "method": {"name": "r²SCAN+rVV10, with HSE06 for the gap that is marked so", "program": "dft", "known_error": "Layers with moments or a Hubbard U are all but untested against measurement, and in our tests of r²SCAN+rVV10 on others its exfoliation energies lay within the wide scatter of measurements for three crystals and 35% under the one measurement for a fourth, the gaps of 11 monolayers were on average a fifth narrower than tunnelling spectra give on a substrate (which itself narrows them), and the ionisation energies of three dichalcogenides were within 0.15 eV of the usual values on a substrate, so that with the narrow gaps their affinities came out 0.4 to 0.6 eV too large, while wide-gap BN's ionisation energy was 1.5 eV too small. Those tests were all without HSE06."}, "notes": ["The f electrons may fill other orbitals in each run in HSE06 or with spin–orbit coupling, which isn't checked, so those gaps are less sure.", "The layer's other figures leave out spin–orbit coupling.", "The free layer keeps the order of spins that it has within the crystal, and no other was tried.", "The shortest contact between the crystal's layers is Br–Br.", "The layer was relaxed with about 14 Å of vacuum between its images, keeping its symmetry, and wasn't tested for distortions or unstable vibrations. Its cell is converged to about 0.3% by its stress, with any steps made between relaxations in fixed cells.", "The space group and the ground state are the bulk crystal's, as are the sizes of the errors in the later notes, though their warnings about the method hold for the layer too.", "The remaining notes are on the crystal's structure and ground state.", "A partly filled 5f shell has several states in r²SCAN, and a calculation can end in one that is up to 0.1 eV per atom above the lowest, with another gap and another ranking of the magnetic orders.", "r²SCAN puts the filled 5f levels of plutonium too high and the empty ones too low, so the real gap may be much wider than r²SCAN's.", "r²SCAN+rVV10 can choose the wrong magnetic order, or give one to a crystal that really has none."], "caution": "Some of these results are doubtful; see the notes after them.", "values": {"exfoliation_energy_meV_per_Å2": 14.6, "exfoliation_energy_meV_per_atom": 57, "layer_band_gap_eV": 0.76, "layer_gap_is_direct": true, "layer_valence_top_at": "S", "layer_conduction_bottom_at": "S", "layer_band_gap_hse06_eV": 2.67, "layer_band_gap_with_spin_orbit_eV": 0.63, "layer_ionisation_energy_eV": 5.65, "layer_electron_affinity_eV": 4.9, "layer_magnetic_order": "antiferromagnetic", "layer_thickness_between_outermost_nuclei_Å": 6.43, "layer_strain_when_freed_percent": {"least": -1.9, "greatest": -0.1}, "layer_spacing_in_the_crystal_Å": 7.75, "shortest_contact_between_layers_Å": 3.73}, "structure": {"free_layer": {"layer_group_in_its_standard_setting": "pmmn", "cell": {"a": 4.207, "b": 5.42, "gamma": 90.0}, "columns": ["element", "x", "y", "height_Å", "moment_within_its_sphere_μB"], "atoms": [["Pu", 0.75, 0.75, -1.236, -4.73], ["Pu", 0.25, 0.25, 1.236, 4.73], ["S", 0.75, 0.25, -0.603, 0.0], ["S", 0.25, 0.75, 0.603, 0.0], ["Br", 0.25, 0.75, -3.216, 0.04], ["Br", 0.75, 0.25, 3.216, -0.04]], "relaxed_in": "r²SCAN+rVV10"}, "bulk_crystal": {"origin_choice": 2, "cell": {"a": 4.287, "b": 5.427, "c": 7.749}, "sites": [["Pu", "2a", 0.25, 0.25, 0.1586], ["S", "2b", 0.25, 0.75, 0.0738], ["Br", "2b", 0.25, 0.75, 0.591]], "relaxed_in": "r²SCAN+rVV10", "starting_structure": "a calculated one, made by putting other elements into a structure from the Materials Project or the Crystallography Open Database and relaxing it with the learned potential PET-OMat"}}, "ground_state": {"method": "r²SCAN+rVV10", "program": "dft", "energy_above_hull_meV_per_atom": 51, "magnetic_order": "antiferromagnetic"}, "notes_on_the_results": {"notes": ["Where the edges lie is less sure than the gap, since other valleys may come close.", "In HSE06, by the DFT code, at the same positions and without spin–orbit coupling, the layer's gap is 2.67 eV. The crystal's gap in HSE06 is 2.66 eV.", "In the DFT code's r²SCAN+rVV10, the layer's gap is 0.63 eV with spin–orbit coupling and 0.76 eV without. The run with the coupling was started with the spins along the layer's normal.", "The layer keeps about the crystal's gap, which suggests that its f electrons fill the same orbitals. If they don't, the exfoliation energy may be far off.", "The remaining notes are on the crystal's structure and ground state.", "The crystal's relaxation moved far from the starting structure.", "The ground state's moments on plutonium are the spins alone, without the orbital moments that spin–orbit coupling brings. The real moments on plutonium, and their order, may be quite different, or they may vanish.", "Against the structure on which the magnetic orders were first compared, the lowest one's relaxation strains the crystal by up to 1.2% and shifts atoms by up to 0.05 Å."]}, "run_times": {"this_property": ["r²SCAN+rVV10 single point, 3 runs (12 atoms, 126 k-points, spin-polarised): 43 s to 3.8 min each on 16 vCPUs, summing to 5.3 min.", "r²SCAN+rVV10 single point, 2 runs (6 atoms, spin-polarised, cell with vacuum): 95 s (48 k-points) and 2.6 min (42 k-points) on 4 vCPUs.", "r²SCAN+rVV10 relaxation in a fixed cell, 4 runs (6 atoms, 42 k-points, spin-polarised, cell with vacuum): from 60 s (4 steps) to 1.7 min (6 steps) on 16 vCPUs, summing to 5.8 min.", "r²SCAN+rVV10 single point with band energies, 4 runs (6 atoms, 48 k-points, spin-polarised, cell with vacuum): from 44 s (bands at 28 k-points) to 2.0 min (bands at 81 k-points) on 16 vCPUs, summing to 4.7 min.", "r²SCAN+rVV10 single point with band energies (6 atoms, 30 k-points, bands at 13 k-points, spin-polarised): 2.8 min on 4 vCPUs (AMD EPYC).", "HSE06 single point with band energies, 4 runs (18 k-points, spin-polarised): from 3.3 min to 6.0 min (both of those: 6 atoms, bands at 4 k-points, cell with vacuum) on 16 vCPUs, summing to 16 min.", "PBEsol+U single point, 4 runs (12 k-points, spin-polarised): from 10 s (12 atoms) to 49 s (6 atoms, cell with vacuum) on 4 vCPUs, summing to 1.7 min.", "PBEsol+U search for the lowest filling of the orbitals, 2 runs (12 k-points, spin-polarised, light settings): 29 s (12 atoms) and 80 s (6 atoms, cell with vacuum) on 4 vCPUs.", "r²SCAN+rVV10+SOC single point with band energies, 2 runs (6 atoms, 30 k-points): 1.8 min (bands at 13 k-points) and 8.9 min (with a search for the band edges over many further k-points) on 16 vCPUs.", "Together these used 12 vCPU-hours."]}}